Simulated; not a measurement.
{"formula": "ZnRh2Te4", "space_group": "Fd-3m", "property": "refractive index and optical absorption", "method": {"name": "r²SCAN+rVV10 by independent particles, moved to HSE06's gap, without excitons, local fields, phonons or spin–orbit coupling", "program": "dft", "known_error": "In our tests on 54 crystals with direct gaps over 1.2 eV, it missed the refractive index measured below the gap by 3% on average, while Abbe numbers were about a quarter too high, and absorption near the edge was often only half the measured."}, "notes": ["If p, d or f levels of Te form a band edge, spin–orbit coupling mixes them, which can brighten a weak or forbidden transition, though not one that parity forbids.", "The onsets share the error of HSE06's gap. In our tests on 13 compounds of Ru, Rh or Os without moments, to which it gave under 2.3 eV, HSE06's gap was always wider than the measured one, by 0.35 eV on average.", "Coordinates of k are in the reciprocal axes of the conventional cell.", "The remaining notes are on the crystal's structure and ground state.", "With spin–orbit coupling a gap in r²SCAN+rVV10 is usually too narrow, so it needn't be nearer the real one than the gap without."], "caution": "Some of these results are doubtful; see the notes after them.", "structure": {"origin_choice": 2, "cell": {"a": 11.166}, "sites": [["Zn", "8a", 0.125, 0.125, 0.125], ["Rh", "16d", 0.5, 0.5, 0.5], ["Te", "32e", 0.263, 0.263, 0.263]], "relaxed_in": "r²SCAN+rVV10", "starting_structure": "a calculated one from the Open Quantum Materials Database"}, "values": {"refractive_index_at_long_wavelengths": 4.0, "electronic_permittivity": 16.0, "refractive_index_at_589_nm": 4.87, "abbe_number": null, "onset_of_direct_absorption_at_1_per_μm_eV": 1.14, "onset_above_band_gap_eV": 0.69, "onset_of_direct_absorption_at_10_per_μm_eV": 1.36, "direct_absorption_at_589_nm_per_μm": 43, "efficiency_of_an_ideal_solar_cell_0.5_μm_thick_by_direct_absorption_percent": 7.5}, "ground_state": {"method": "r²SCAN+rVV10", "program": "dft", "energy_above_hull_meV_per_atom": 52, "magnetic_order": "none"}, "notes_on_the_results": {"notes": ["Every transition is moved up by 0.49 eV, which makes the least direct gap 0.98 eV, as in HSE06. The band gap in HSE06 is 0.45 eV, and without phonons nothing is absorbed between the two.", "The transition across r²SCAN+rVV10's least direct gap, at a point near k = (0.71, 0, 0), is forbidden or nearly so: its Kane energy 2|p|²/m is under 0.01 eV. The first transition at that point whose mean Kane energy is 1 eV or more lies 0.64 eV higher.", "Up to 8 eV, the mean ε₂, smoothed by 0.1 eV, has peaks of 24 at 2.3 eV and 10 at 4.7 eV.", "Light of 589 nm lies above the direct gap, so the index there is the real part of a complex one, which we haven't tested and which can change fast with the wavelength. The index doesn't rise from 656 nm to 486, where it is 5.10 and 3.63, so it has no Abbe number.", "Sunlight (AM1.5G) offers 66.8 mA/cm² above the band gap of 0.45 eV, of which a film 500 nm thick on a mirror, with no reflection at its front, absorbs 43.5 by direct transitions. With only the radiative loss of a perfect absorber with that gap, a film's efficiency would be 7.5%. With so indirect a gap a real film also absorbs with a phonon's help, as silicon does, and could be far more efficient.", "Spin–orbit coupling, which is left out, narrows the least direct gap by 0.29 eV, and may move the onsets by as much. A solar cell's efficiency could be far from this one.", "The remaining notes are on the crystal's structure and ground state.", "In r²SCAN+rVV10, a gap as narrow as this crystal's is often half the real one, or less.", "Spin–orbit coupling takes the ground state's density of states at the Fermi level from 0.00 to 0.22 per eV per atom."]}, "run_times": {"this_property": ["HSE06 single point with band energies, 4 runs (14 atoms, 4×4×4 k-mesh): from 40 s (bands at 5 k-points) to 48 s (bands at 3 k-points) on 16 vCPUs (AMD EPYC), summing to 3.0 min.", "HSE06 single point (14 atoms, 4×4×4 k-mesh): 26 s on 16 vCPUs (AMD EPYC).", "r²SCAN+rVV10 single point with independent-particle optics (14 atoms, 5×5×5 k-mesh, 194 bands, k·p interpolation between the k-points): 63 s on 4 vCPUs (AMD EPYC).", "r²SCAN+rVV10 single point with independent-particle optics (14 atoms, 5×5×5 k-mesh, 1 k-point for the optics, 38 empty bands): 32 s on 4 vCPUs (AMD EPYC).", "Together these used 61 vCPU-minutes."]}}